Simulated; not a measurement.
{"formula": "YCu11Zn", "space_group": "C2/m", "property": "Bader charges", "method": {"name": "r²SCAN, with Bader's analysis of the density", "program": "our DFT code", "known_error": "In our tests on over 100 crystals, our DFT code's and VASP's mean charges of an element differed by 0.01 e in the median, and by about 0.3 e at most, in perchlorates, where our DFT code's match a calculation with all the electrons."}, "notes": ["Sites are numbered by element in the order of the structure's list, and are given only where an element's atoms differ by 0.05 e or more.", "A Bader charge is not an oxidation state: in a salt it's usually smaller, and in an alloy it also counts how the atoms share the space.", "Our own script averages the atoms' charges, and gives any maximum of the density on a bond between two like atoms of a non-metal or metalloid to those atoms.", "Electrons between the atoms, as in an electride, count as an atom's unless the density has a maximum there."], "values": {"mean_charges_e": {"Y": 1.77, "Cu": -0.17, "Zn": 0.05}, "charges_of_unlike_sites_e": {"Cu1": -0.23, "Cu2": -0.18, "Cu3": -0.23, "Cu4": -0.08}, "mean_basin_volumes_Å3": {"Y": 14.7, "Cu": 13.0, "Zn": 12.3}}, "structure": {"cell": {"a": 4.79, "b": 11.848, "c": 6.428, "beta": 111.43}, "sites": [["Y", "2a", 0, 0, 0], ["Cu", "2c", 0, 0, 0.5], ["Cu", "4e", 0.25, 0.25, 0], ["Cu", "8j", 0.1108, 0.3879, 0.2223], ["Cu", "8j", 0.1691, 0.1794, 0.3534], ["Zn", "2d", 0, 0.5, 0.5]], "relaxed_in": "r²SCAN", "starting_structure": "a calculated one from the Alexandria database"}, "ground_state": {"method": "r²SCAN", "program": "our DFT code", "energy_above_hull_meV_per_atom": 18, "magnetic_order": "none"}, "run_times": {"this_property": ["Our DFT code, r²SCAN single point with Bader charges (13 atoms, 640 k-points): 30 s on 16 vCPUs (AMD EPYC)."]}}